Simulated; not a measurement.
{"formula": "ScTi5", "space_group": "P-62m", "property": "electric field gradients and quadrupole couplings", "method": {"name": "r²SCAN", "program": "dft", "known_error": "In our tests on 74 crystals, none a known magnet or with a U, 83 quadrupole couplings lay typically 10% from the measured ones, but small ones can be far off, and in four salts with nearly degenerate d orbitals Fe's Mössbauer splittings were mostly 1.6 to 3 times too large."}, "notes": ["The gradients are for atoms at rest. Vzz is the tensor's principal value of largest size. A coupling is the size of eQVzz/h, for the isotope's tabulated quadrupole moment Q (Stone, IAEA, INDC(NDS)-0833, 2021). A site's number counts its element's sites in the structure's order.", "The gradients are those of the magnetic state, whose order, uneven filling of the orbitals or slight distortion can give a site a gradient or an asymmetry that the structure's symmetry forbids. Where it makes a site's atoms differ, the largest is given. An NQR line leaves out the hyperfine field of that order, which would split it."], "caution": "Some of these results are doubtful; see the notes after them.", "values": {"sites": {"Sc": {"Vzz_1e21_V_per_m2": 2.38, "asymmetry": 0.0, "Vzz_axis": "along c", "isotope": "45Sc", "quadrupole_coupling_size_MHz": 12.6, "highest_NQR_line_MHz": 2.71}, "Ti1": {"Vzz_1e21_V_per_m2": 1.1, "asymmetry": 0.0, "isotope": "49Ti", "quadrupole_coupling_size_MHz": 6.57, "highest_NQR_line_MHz": 1.41}, "Ti2": {"Vzz_1e21_V_per_m2": 2.65, "asymmetry": 0.46, "isotope": "49Ti", "quadrupole_coupling_size_MHz": 15.8, "highest_NQR_line_MHz": 3.31}}}, "structure": {"cell": {"a": 5.202, "c": 4.684}, "sites": [["Sc", "1a", 0, 0, 0], ["Ti", "2c", "1/3", "2/3", 0], ["Ti", "3g", 0.3516, 0, 0.5]], "relaxed_in": "r²SCAN", "starting_structure": "a calculated one from the Open Quantum Materials Database"}, "ground_state": {"method": "r²SCAN", "program": "dft", "energy_above_hull_meV_per_atom": 49, "magnetic_order": "antiferromagnetic", "kind_of_order_is_decided_in_this_method": false}, "notes_on_the_results": {"notes": ["At Ti1 and Ti2, a coarser mesh of k-points may change the gradient by up to a quarter, or by 0.04 × 10²¹ V/m² where it is small.", "The remaining notes are on the crystal's structure and ground state.", "The magnetic order is undecided, since the lowest states are too close to rank with confidence. DFT often gives a metal weak moments that the real one lacks, so this one's may not be real."]}, "run_times": {"this_property": ["r²SCAN single point with electric field gradients, 2 runs (6 atoms, spin-polarised): 68 s (2,016 k-points) and 2.4 min (4,608 k-points) on 16 vCPUs (AMD EPYC)."]}}